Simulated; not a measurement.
{"formula": "Ni2Zn5", "space_group": "P4/mbm", "property": "Bader charges", "method": {"name": "r²SCAN, with Bader's analysis of the density", "program": "our DFT code", "known_error": "In our tests on over 100 crystals, our DFT code's and VASP's mean charges of an element differed by 0.01 e in the median, and by about 0.3 e at most, in perchlorates, where our DFT code's match a calculation with all the electrons."}, "notes": ["A Bader charge is not an oxidation state: in a salt it's usually smaller, and in an alloy it also counts how the atoms share the space.", "Our own script averages the atoms' charges, and gives any maximum of the density on a bond between two like atoms of a non-metal or metalloid to those atoms.", "Electrons between the atoms, as in an electride, count as an atom's unless the density has a maximum there."], "values": {"mean_charges_e": {"Ni": -0.32, "Zn": 0.13}, "mean_basin_volumes_Å3": {"Ni": 12.5, "Zn": 13.3}}, "structure": {"cell": {"a": 8.483, "c": 2.551}, "sites": [["Ni", "4g", 0.1807, 0.6807, 0], ["Zn", "2c", 0, 0.5, 0.5], ["Zn", "8j", 0.0617, 0.2071, 0.5]], "relaxed_in": "r²SCAN", "starting_structure": "a calculated one from the Alexandria database"}, "ground_state": {"method": "r²SCAN", "program": "our DFT code", "energy_above_hull_meV_per_atom": 43, "magnetic_order": "none"}, "run_times": {"this_property": ["Our DFT code, r²SCAN single point with Bader charges (14 atoms, 500 k-points): 40 s on 4 vCPUs (AMD EPYC)."]}}